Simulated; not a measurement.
{"formula": "RuAl14", "space_group": "P4_2/mnm", "property": "Mössbauer parameters", "of": {"nucleus": "99Ru"}, "method": {"name": "r²SCAN", "program": "dft", "known_error": "In our tests its isomer shifts missed 11 measured ones by 0.06 mm/s on average, of a range of 1.9."}, "notes": ["The parameters are for atoms at rest. Velocities are for the γ ray of 89.4 keV. The coupling is eQVzz, for the excited level's tabulated quadrupole moment Q of +231 mb (Stone, IAEA, INDC(NDS)-0833, 2021).", "The isomer shift is against Ru metal, from the density at the nucleus by a straight line that is fitted to the measured shifts of 11 sites. Four of those are complex ions, which we calculated in salts of our own choice. We haven't compared this nucleus's calculated couplings with measured ones."], "caution": "Some of these results are doubtful; see the notes after them.", "values": {"sites": {"Ru": {"isomer_shift_mm_per_s": -0.35, "quadrupole_coupling_mm_per_s": 0.11, "Vzz_1e21_V_per_m2": 1.37, "asymmetry": 0.3, "Vzz_axis": "along c"}}}, "structure": {"cell": {"a": 9.649, "c": 5.068}, "sites": [["Ru", "2a", 0, 0, 0], ["Al", "4f", 0.4039, 0.4039, 0], ["Al", "8i", 0.0693, 0.7391, 0], ["Al", "8i", 0.131, 0.4518, 0], ["Al", "8j", 0.1732, 0.1732, 0.2513]], "relaxed_in": "r²SCAN", "starting_structure": "a calculated one from the Open Quantum Materials Database"}, "ground_state": {"method": "r²SCAN", "program": "dft", "energy_above_hull_meV_per_atom": 100, "magnetic_order": "none"}, "notes_on_the_results": {"notes": ["At Ru, a coarser mesh of k-points changes the quadrupole coupling by 0.02 mm/s.", "By Löwdin's projections, Ru's d orbitals hold 7.66 electrons, and dxy + dx²−y² − (dxz + dyz)/2 − dz² is +0.03, with z along the axis of Vzz. These counts move charge from anions to cations, so they compare only between sites with like neighbours, and to about 0.03 electron. A positive imbalance makes Vzz more positive, but uneven p orbitals, which aren't counted, often outweigh it."]}, "run_times": {"this_property": ["r²SCAN single point with electric field gradients, 2 runs (30 atoms): 7 s (250 k-points) and 7 s (108 k-points) on 16 vCPUs.", "r²SCAN single point (30 atoms, 180 k-points): 10 s on 16 vCPUs (AMD EPYC).", "Together these used 6.4 vCPU-minutes."]}}